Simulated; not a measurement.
{"formula": "Y11Cu4Zn9", "space_group": "Cmmm", "property": "Bader charges", "method": {"name": "r²SCAN, with Bader's analysis of the density", "program": "our DFT code", "known_error": "In our tests on over 100 crystals, our DFT code's and VASP's mean charges of an element differed by 0.01 e in the median, and by about 0.3 e at most, in perchlorates, where our DFT code's match a calculation with all the electrons."}, "notes": ["Sites are numbered by element in the order of the structure's list, and are given only where an element's atoms differ by 0.05 e or more.", "A Bader charge is not an oxidation state: in a salt it's usually smaller, and in an alloy it also counts how the atoms share the space.", "Our own script averages the atoms' charges, and gives any maximum of the density on a bond between two like atoms of a non-metal or metalloid to those atoms.", "Electrons between the atoms, as in an electride, count as an atom's unless the density has a maximum there."], "values": {"mean_charges_e": {"Y": 1.5, "Cu": -1.37, "Zn": -1.22}, "charges_of_unlike_sites_e": {"Y1": 1.49, "Y2": 1.59, "Y3": 1.42, "Y4": 1.59, "Y5": 1.44, "Zn1": -0.61, "Zn2": -1.31, "Zn3": -1.29}, "mean_basin_volumes_Å3": {"Y": 17.3, "Cu": 22.0, "Zn": 26.4}}, "structure": {"cell": {"a": 13.854, "b": 20.821, "c": 3.575}, "sites": [["Y", "2a", 0, 0, 0], ["Y", "4g", 0.2929, 0, 0], ["Y", "4i", 0, 0.1691, 0], ["Y", "4i", 0, 0.3674, 0], ["Y", "8p", 0.2414, 0.171, 0], ["Cu", "8q", 0.1499, 0.4013, 0.5], ["Zn", "2c", 0.5, 0, 0.5], ["Zn", "8q", 0.1023, 0.2667, 0.5], ["Zn", "8q", 0.1434, 0.0712, 0.5]], "relaxed_in": "r²SCAN", "starting_structure": "a calculated one from the Alexandria database"}, "ground_state": {"method": "r²SCAN", "program": "our DFT code", "energy_above_hull_meV_per_atom": 36, "magnetic_order": "none"}, "run_times": {"this_property": ["Our DFT code, r²SCAN single point with Bader charges (24 atoms, 168 k-points): 49 s on 16 vCPUs (Intel Xeon)."]}}